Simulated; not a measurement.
{"formula": "Sc2InGa", "space_group": "P4/mmm", "property": "altermagnetism and spin splitting", "method": {"name": "r²SCAN", "program": "dft", "known_error": "Its classing of a given order agreed with a second analysis for all 137 antiferromagnets in our tests, so it is as sure as the calculated order and structure."}, "notes": ["The remaining notes are on the crystal's structure and ground state.", "r²SCAN can give a metal moments that are too large, or that the real one lacks, and can choose the wrong order."], "structure": {"cell": {"a": 3.126, "c": 8.359}, "sites": [["Sc", "2g", 0, 0, 0.2702], ["In", "1c", 0.5, 0.5, 0], ["Ga", "1d", 0.5, 0.5, 0.5]], "relaxed_in": "r²SCAN", "starting_structure": "a calculated one from the Alexandria database"}, "values": {"is_altermagnet": false, "largest_spin_moment_within_a_sphere_μB": 0.29}, "ground_state": {"method": "r²SCAN", "program": "dft", "energy_above_hull_meV_per_atom": 28, "magnetic_order": "antiferromagnetic"}, "notes_on_the_results": {"notes": ["In the calculated order, spins are parallel out to 3.13 Å, and opposed in all of the Sc–Sc pairs at 3.84 Å and in none at 4.42 Å. The real crystal's pattern can be another.", "It isn't an altermagnet, since an inversion takes one spin's atoms to the other's, which makes the two spins' bands the same at every k-point. None of the orders that were searched is one."]}}